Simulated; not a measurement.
{"kind": "a ferroelectric domain wall in a random alloy", "material": "Ga₀.₉₃₃Sc₀.₀₆₇N", "phase": "wurtzite (P6₃mc), whose non-polar parent has flat hexagonal layers. That phase is assumed, and needn't be the stable one, nor switch in practice", "condition": "on its own relaxed lattice", "wall": "180° wall on (11-20), the armchair inversion boundary", "method": "Plane-wave PAW DFT at 0 K, with no applied field and no zero-point energy, in the DFT code, whose builds are named with the runs below. The main method is r²SCAN+rVV10, on whose forces the structures were relaxed. The periodic cell has 240 sites and two walls, and is 24 Å long. It holds one random arrangement (number 1), with the guests spread evenly over the planes, and its lattice is the single domain's, relaxed in the host's shape. The wall's energy is the mean of four walls, from two cells in which the domains have changed places, so that the alloy's local preference for either domain cancels. One wall was then put at four places, 1.6 Å apart, which climbing elastic bands join, with the wall held flat, so that all the rows of atoms in one plane reverse together. A wall that moves row by row meets lower barriers. The learned potential PET-MAD proposed starts and steps. It relaxed 6 shaken copies of each single domain, 11 of each place of the wall and several starting paths for each band, and DFT tried the lowest. A copy of a single domain in which a row had reversed wasn't counted, though in a rich alloy one can be lower. The values in r²SCAN, PBEsol, LDA and HSE06 are single points on the main method's structures, stretched as each one's lattice of the pure host is, which tend to agree better than separate relaxations would. In a rich alloy the pure host's stretch leaves the other methods under stress. The DFT code's energies are on a shifted 2×2×1 k-mesh, at a cutoff of 540 eV (510 in HSE06). Its search for lower electronic states was on for each of those points, which were closed shells, without spin.", "numerical_checks": "One arrangement in a small cell is only a sample. Along one series of AlScN the wall's energy strayed from a smooth trend by up to about 20%. Barriers hold only for the cell that is named, since in AlN eight lone defects' effects on one changed by 100% of their mean size, on average, in a cell of twice the area.", "series": ["The 180° wall on (11-20), the armchair inversion boundary, in GaN alloyed with Sc, in arrangement 1, changing the share of its Ga that is replaced", "The 180° wall on (11-20), the armchair inversion boundary, in GaN with about 6% of its Ga replaced, in arrangement 1, changing the guests"], "lab_check": "No measured barrier or binding energy was found, nor any directly measured wall energy, so those are unchecked. The main method met five of six marks on walls' structure and gap, which were set beforehand. At GaN's (10-10) wall one domain's Ga layers lie 7.5 pm along c from the other's N layers, against a measured 8 ± 1 (7% less), and the wall expands by 4.7 pm, against 0 ± 4, which is the miss (1.7% of the planes' spacing; Labat et al., doi:10.1021/acsnano.5b03857). That plane is lower than (11-20), as is seen. The gap there is unchanged within 0.4%, where luminescence suggests a fall of 0.55% (arXiv:1607.04036). That met its mark only barely, so small changes of a gap shouldn't be trusted. In GaN with 31% Sc, the steps between facing columns are 2% larger for the metals, and 15% smaller for N, than those imaged in a film that its authors modelled at that share (arXiv:2312.08645).", "wall_energy_mJ_per_m2": {"r²SCAN+rVV10": 362, "r²SCAN": 340, "PBEsol": 336, "LDA": 365, "HSE06": 328}, "mean_barrier_of_the_three_steps_in_both_directions_mJ_per_m2": {"r²SCAN+rVV10": 299, "r²SCAN": 297, "PBEsol": 285, "LDA": 304, "HSE06": 299}, "agreement": "The methods agree on the sign of the wall's energy, and span 10% of the largest value. The methods agree on the sign of the mean barrier to one step of the wall, and span 6% of the largest value.", "frame": "The wall lies in the xy plane, with the domain A above it and B below, and a step moves it upwards, so that B grows. From the non-polar parent, A's cations are shifted against its anions towards +x, and B's towards −x, and at a 90° wall both towards +z as well. A row is a line of atoms along x.", "steps": [{"band": 1, "cations_in_the_rows_that_reverse": {"Ga": 8}, "barrier_upwards_and_downwards_eV": {"r²SCAN+rVV10": [2.123, 2.157], "r²SCAN": [2.118, 2.153], "PBEsol": [2.029, 2.055], "LDA": [2.118, 2.148], "HSE06": [2.129, 2.161]}}, {"band": 2, "cations_in_the_rows_that_reverse": {"Ga": 7, "Sc": 1}, "barrier_upwards_and_downwards_eV": {"r²SCAN+rVV10": [2.065, 2.079], "r²SCAN": [2.065, 2.078], "PBEsol": [1.98, 1.99], "LDA": [2.066, 2.076], "HSE06": [2.074, 2.086]}}, {"band": 3, "cations_in_the_rows_that_reverse": {"Ga": 8}, "barrier_upwards_and_downwards_eV": {"r²SCAN+rVV10": [2.232, 2.228], "r²SCAN": [2.226, 2.222], "PBEsol": [2.14, 2.136], "LDA": [2.243, 2.24], "HSE06": [2.232, 2.227]}}], "in_r²SCAN+rVV10": {"lattice_Å": {"a": 3.199, "c": 5.189}, "shift_between_the_domains_as_a_share_of_the_pure_host's": 0.994, "wall's_area_in_the_cell_Å2": 115.0, "pure_host's_wall_energy_mJ_per_m2": 398, "bonds_and_charges": {"about": "An ion's neighbours are the counter-ions within 1.27 times the mean of its three shortest bonds.", "in_a_single_domain": {"Ga": {"ions_by_number_of_neighbours": {"4": 112}, "shortest_mean_longest_bond_Å": [1.916, 1.948, 1.984], "least_and_most_Bader_charge": [1.65, 1.67]}, "N": {"least_and_most_Bader_charge": [-1.75, -1.66]}, "Sc": {"ions_by_number_of_neighbours": {"4": 8}, "shortest_mean_longest_bond_Å": [2.04, 2.06, 2.082], "least_and_most_Bader_charge": [1.89, 1.9]}}, "within_2.9_Å_of_the_walls": {"Ga": {"ions_by_number_of_neighbours": {"4": 61}, "shortest_mean_longest_bond_Å": [1.888, 1.942, 2.032], "least_and_most_Bader_charge": [1.65, 1.68]}, "N": {"least_and_most_Bader_charge": [-1.75, -1.66]}, "Sc": {"ions_by_number_of_neighbours": {"4": 3}, "shortest_mean_longest_bond_Å": [2.017, 2.057, 2.104], "least_and_most_Bader_charge": [1.89, 1.9]}}}}, "gap_on_the_k-mesh,_which_misses_Γ,_in_a_single_domain_and_with_the_walls_eV": {"r²SCAN+rVV10": [3.25, 3.27], "HSE06": [4.07, 4.09]}, "structure_in_r²SCAN+rVV10": {"about": "The atoms within 2.9 Å of the plane where the domains were joined, in Å.", "cell": [[10.378, 0.0, 0.0], [0.0, 11.081, 0.0], [-0.004, 2.779, 24.105]], "atoms": ["Ga -0.374 4.525 -2.418", "Ga 2.184 6.371 -2.412", "N 0.241 6.372 -2.402", "N 2.784 4.526 -2.423", "Ga -0.365 10.074 -2.414", "Ga 2.237 0.830 -2.419", "N 0.290 0.823 -2.430", "N 2.871 10.073 -2.433", "Sc 4.856 4.495 -2.399", "Ga 7.453 6.386 -2.418", "N 5.529 6.417 -2.337", "N 8.040 4.538 -2.454", "Ga 4.822 10.109 -2.427", "Ga 7.415 0.839 -2.471", "N 5.465 0.856 -2.427", "N 8.066 10.081 -2.422", "Ga -0.337 1.780 -0.871", "Ga 2.219 3.568 -0.843", "N 0.242 3.599 -0.835", "N 2.870 1.758 -0.840", "Ga -0.333 7.333 -0.836", "Ga 2.259 9.121 -0.859", "N 0.280 9.143 -0.850", "N 2.851 7.299 -0.845", "Ga 4.854 1.753 -0.826", "Ga 7.458 3.601 -0.855", "N 5.494 3.527 -0.731", "N 8.077 1.816 -0.972", "Ga 4.836 7.336 -0.821", "Ga 7.418 9.088 -0.880", "N 5.434 9.151 -0.867", "N 8.079 7.303 -0.862", "Ga 0.348 10.096 0.853", "Ga 2.932 0.804 0.866", "N -0.228 0.837 0.838", "N 2.331 10.071 0.847", "Ga 0.319 4.551 0.870", "Ga 2.919 6.335 0.857", "N -0.270 6.372 0.863", "N 2.299 4.525 0.859", "Ga 5.516 10.058 0.848", "Sc 8.046 0.832 0.827", "N 4.947 0.807 0.873", "N 7.488 9.975 0.826", "Ga 5.548 4.538 0.905", "Ga 8.122 6.359 0.835", "N 4.894 6.343 0.853", "N 7.533 4.537 0.870", "Ga 0.382 7.303 2.424", "Ga 2.947 9.141 2.420", "N -0.282 9.139 2.423", "N 2.326 7.300 2.427", "Ga 0.363 1.760 2.428", "Ga 2.943 3.597 2.426", "N -0.284 3.597 2.446", "N 2.316 1.756 2.437", "Ga 5.525 7.304 2.392", "Ga 8.143 9.131 2.402", "N 4.887 9.134 2.408", "N 7.457 7.333 2.342", "Ga 5.528 1.766 2.466", "Ga 8.141 3.595 2.461", "N 4.882 3.590 2.446", "N 7.459 1.801 2.539"]}, "run_times": ["r²SCAN+rVV10 relaxation of the unit cell, with starts or steps proposed by the learned potential PET-MAD, and its Berry phases (4 atoms): 25 s on 8 vCPUs (AMD EPYC).", "r²SCAN+rVV10 relaxations and elastic bands of a clean wall in the DFT code, with starts or steps proposed by the learned potential PET-MAD (60 atoms): 821 s on 8 vCPUs (AMD EPYC).", "r²SCAN+rVV10 single points, with a search for lower electronic states (60 atoms): 89 s on 8 vCPUs (AMD EPYC).", "r²SCAN+rVV10 relaxations of the alloy's two single domains, in the DFT code, with starts or steps proposed by the learned potential PET-MAD (240 atoms): 306 s on 16 vCPUs (AMD EPYC).", "r²SCAN+rVV10 relaxations of the alloy with the wall at one place, in the DFT code, with starts or steps proposed by the learned potential PET-MAD, 5 runs (240 atoms): 183 to 280 s each on 16 vCPUs (AMD EPYC).", "r²SCAN+rVV10 elastic bands of one step of the wall, in the DFT code, with starts or steps proposed by the learned potential PET-MAD, 3 runs (240 atoms): 5,428 to 7,771 s each on 16 vCPUs (Intel Xeon).", "r²SCAN+rVV10 single points, with a search for lower electronic states (240 atoms): 4,429 s on 16 vCPUs (AMD EPYC 9755).", "r²SCAN relaxation of the unit cell, with starts or steps proposed by the learned potential PET-MAD, and its Berry phases (4 atoms): 25 s on 8 vCPUs (AMD EPYC).", "r²SCAN single points, with a search for lower electronic states (240 atoms): 5,007 s on 16 vCPUs (AMD EPYC 9755).", "PBEsol relaxation of the unit cell, with starts or steps proposed by the learned potential PET-MAD, and its Berry phases (4 atoms): 22 s on 8 vCPUs (AMD EPYC).", "PBEsol single points, with a search for lower electronic states (240 atoms): 1,277 s on 16 vCPUs (AMD EPYC 9755).", "LDA relaxation of the unit cell, with starts or steps proposed by the learned potential PET-MAD, and its Berry phases (4 atoms): 28 s on 8 vCPUs (AMD EPYC).", "LDA single points, with a search for lower electronic states (240 atoms): 1,197 s on 16 vCPUs (AMD EPYC 9755).", "HSE06 relaxation of the unit cell, with starts or steps proposed by the learned potential PET-MAD (4 atoms): 28 s on 8 vCPUs (AMD EPYC).", "HSE06 single points, with a search for lower electronic states (240 atoms): 25,147 s on 32 vCPUs (Intel Xeon)."]}